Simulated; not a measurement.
{"formula": "CeIrSn", "space_group": "P-62m", "property": "Mössbauer parameters", "of": {"nucleus": "119Sn"}, "method": {"name": "r²SCAN", "program": "dft", "known_error": "In our tests its isomer shifts missed 27 measured ones by 0.12 mm/s on average, and its splittings were typically a quarter off, and too large for tin(II)."}, "notes": ["The parameters are for atoms at rest. Velocities are for the γ ray of 23.87 keV. The splitting has the sign of eQVzz, for the excited level's tabulated quadrupole moment Q of −132 mb (Stone, IAEA, INDC(NDS)-0833, 2021).", "The hyperfine field rests on the calculated magnetic order, leaves out its orbital and dipolar parts, and isn't given as a value. At Sb in Pd₂MnSb it was 15% too large (Phys. Rev. C 13, OSTI 7362589).", "The isomer shift is against CaSnO₃ or SnO₂, from the density at the nucleus by a straight line that is fitted to the measured shifts of 27 sites. How well it ranks similar crystals hasn't been tested.", "Spin–orbit coupling is left out, which can move the gradients at and beside Ce, Ir and Sn. In our tests it moved some heavy elements' by next to nothing, and Bi's in Bi₂Se₃ by over half.", "The gradients are those of the magnetic state, whose order, uneven filling of the orbitals or slight distortion can give a site a gradient or an asymmetry that the structure's symmetry forbids.", "Where the asymmetry is near 1, the signs and Vzz's axis say little.", "A range runs over a site's atoms, which the magnetic state makes differ.", "The remaining notes are on the crystal's structure and ground state.", "r²SCAN leaves the 4f electron of trivalent Ce at the Fermi level, which can make an insulator a metal. A partly filled 4f shell has several states in r²SCAN, and a calculation can end in one that is up to 0.1 eV per atom above the lowest.", "r²SCAN can give a metal moments that are too large, or that the real one lacks, and can choose the wrong order."], "caution": "The crystal's structure or ground state is in some doubt; see the notes after the results.", "values": {"sites": {"Sn": {"isomer_shift_mm_per_s": 1.7, "quadrupole_splitting_mm_per_s": {"from": 0.55, "to": 0.59}, "Vzz_1e21_V_per_m2": {"from": 5.76, "to": 6.34}, "asymmetry": {"from": 0.87, "to": 0.97}, "contact_hyperfine_field_T": null}}}, "structure": {"cell": {"a": 7.466, "c": 4.075}, "sites": [["Ce", "3f", 0.414, 0, 0], ["Ir", "1a", 0, 0, 0], ["Ir", "2d", "1/3", "2/3", 0.5], ["Sn", "3g", 0.7483, 0, 0.5]], "relaxed_in": "r²SCAN", "starting_structure": "a calculated one from the Materials Project"}, "ground_state": {"method": "r²SCAN", "program": "dft", "energy_above_hull_meV_per_atom": 0, "magnetic_order": "antiferromagnetic", "kind_of_order_is_decided_in_this_method": false}, "notes_on_the_results": {"notes": ["At Sn the asymmetry is so near 1 that the quadrupole splitting and Vzz have no sign.", "At Sn the calculation gives a contact hyperfine field of size 1.3 to 2.1 T.", "By Löwdin's projections, Sn's valence shell holds 1.32 s and 2.80 p electrons, of which the p orbital along the axis of Vzz holds 0.98 electrons, and the two across it 0.91 each on average. These counts move charge from anions to cations, so they compare only between sites with like neighbours, and to about 0.03 electron. In our tests an imbalance of under 0.2 electron followed the gradient poorly. In a few test crystals an s electron was worth about +3.6 mm/s of shift, and a p electron −0.4.", "The remaining notes are on the crystal's structure and ground state.", "Learned potentials relaxed some other structures of this formula and put them higher, and DFT didn't calculate them, so one may still be lower.", "The magnetic order is undecided, since the states that were compared may fill their orbitals differently.", "In its magnetic order, a distortion shifts atoms by up to 0.06 Å, which is averaged out in the structure that is given."]}, "run_times": {"this_property": ["r²SCAN single point with electric field gradients, 2 runs (18 atoms, spin-polarised): 4.8 min (240 k-points) and 6.9 min (504 k-points) on 16 vCPUs (AMD EPYC).", "r²SCAN single point (18 atoms, 288 k-points, spin-polarised): 5.3 min on 16 vCPUs (AMD EPYC).", "Together these used 4.6 vCPU-hours."]}}